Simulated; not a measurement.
{"formula": "Ca2ZnHfS5", "space_group": "Cmc2_1", "property": "spontaneous polarisation and its reversal", "method": {"name": "r²SCAN, by the Berry phase along a path from a relaxed non-polar structure, at 0 K", "program": "The DFT code, with our own scripts for that structure, the path, the branch and the barrier", "known_error": "In our tests on 22 ferroelectric phases, the polarisation at 0 K was typically 28% from the one measured at finite temperature and usually too high, by half or more in all five with barriers under 5 meV per atom. At worst it was 6.6 times the measured one in SrBi₂Ta₂O₉ and 3.5 times in Sn₂P₂S₆, or 1.9 and 2.3 times other published values, which we took up only after seeing those misses. No measurement tests the barrier or the field."}, "notes": ["The polarisation is the change from the reference, a non-polar structure halfway to the reversed crystal, on the one branch that the Berry phase follows over 6 points of a path from there to the crystal, which are interpolated and not relaxed. It is the charge that this route carries, and one that moves other atoms, or turns whole molecules, can give another size or the opposite sign.", "The reference was relaxed with its symmetry held, and is given with its own axes, origin and order of sites.", "The reference is the top of the path. Another route could be easier.", "The ideal field comes from the path's steepest slope of the energy against the polarisation, with the whole crystal turning over at once. Real crystals switch at far lower fields, by moving the walls between domains, if they don't break down first.", "Of two far references that were found, DFT was given only the one that a learned potential, PET-OMat, chose after relaxing each itself. No value here is the potential's.", "References were sought only in the crystal's primitive cell. An antipolar order that needs a larger cell wasn't tried, and could lie far lower, even below the crystal.", "The values leave out spin–orbit coupling.", "The remaining notes are on the crystal's structure and ground state.", "The gap in r²SCAN is typically 20 to 30% too narrow, by our tests."], "caution": "Some of these results are doubtful; see the notes after them.", "structure": {"cell": {"a": 3.786, "b": 16.506, "c": 12.327}, "sites": [["Ca", "4a", 0, 0.0935, 0], ["Ca", "4a", 0, 0.1255, 0.3484], ["Zn", "4a", 0, 0.4407, 0.222], ["Hf", "4a", 0, 0.2172, 0.6355], ["S", "4a", 0, 0.0617, 0.6134], ["S", "4a", 0, 0.2751, 0.9922], ["S", "4a", 0, 0.2958, 0.274], ["S", "4a", 0, 0.3663, 0.6622], ["S", "4a", 0, 0.4998, 0.3865]], "relaxed_in": "r²SCAN", "starting_structure": "a calculated one from the Alexandria database"}, "values": {"spontaneous_polarisation_μC_per_cm2": 36.3, "switching_barrier_upper_bound_meV_per_atom": 62.6, "polar_well_depth_upper_bound_meV_per_atom": 62.6, "ideal_switching_field_upper_bound_MV_per_cm": 37.3, "its_components_along_the_axes_μC_per_cm2": {"c": 36.3}, "quanta_between_branches_μC_per_cm2": {"c": 51.3}, "shifts_along_the_polarisation_Å": {"Ca1": 0.99, "Ca2": -0.04, "Zn": 1.06, "Hf": 0.0, "S1": -0.27, "S2": 0.04, "S3": -0.1, "S4": 0.33, "S5": 0.01}, "reference_band_gap_eV": 0.68, "reference_energy_above_the_crystal_meV_per_atom": 62.6, "reference_structure": {"space_group": "Cmcm", "cell": {"a": 3.819, "b": 17.042, "c": 11.538}, "sites": [["Ca", "8f", 0, 0.3836, 0.0341], ["Zn", "4c", 0, 0.006, 0.25], ["Hf", "4c", 0, 0.7227, 0.25], ["S", "4a", 0, 0, 0], ["S", "4c", 0, 0.5752, 0.25], ["S", "4c", 0, 0.8703, 0.25], ["S", "8f", 0, 0.2155, 0.1034]]}}, "ground_state": {"method": "r²SCAN", "program": "dft", "energy_above_hull_meV_per_atom": 62, "magnetic_order": "none"}, "notes_on_the_results": {"notes": ["Those differ slightly, which adds to the error of any difference between the runs, and can by itself fail a check.", "The shifts of the crystal's sites run from the reference to the crystal, and are measured from the mean of the S atoms. The largest shift in any direction is 1.38 Å, of Zn.", "The path has a gap at every point that was calculated.", "The search went on to far references, which take a large shear, or a shift of over 1.2 Å for some atom or 0.56 Å as a root mean square. Their paths' values are printed only for comparison, since a real crystal may well not switch by so long a route.", "A far one, in space group Cccm, lies 141 meV per atom above the crystal. Its unrelaxed path's barrier is 141 meV per atom, and it carries 36.3 μC/cm²."]}, "run_times": {"this_property": ["r²SCAN relaxation (18 atoms, 24 k-points, 11 steps): 69 s on 4 vCPUs (Intel Xeon).", "r²SCAN relaxation, 4 runs (18 atoms): from 12 s (120 k-points, 2 steps) to 15 s (81 k-points, 5 steps) on 16 vCPUs, summing to 55 s.", "r²SCAN single point (18 atoms, 120 k-points): 36 s on 4 vCPUs (Intel Xeon).", "r²SCAN single point with band energies, 2 runs (18 atoms): 12 s (24 k-points, bands at 66 k-points) and 16 s (81 k-points, bands at 99 k-points) on 16 vCPUs (AMD EPYC).", "r²SCAN single point with band energies, 2 runs (18 atoms): 31 s (81 k-points, bands at 8 k-points) and 31 s (24 k-points, bands at 20 k-points) on 4 vCPUs (Intel Xeon).", "r²SCAN single point with Berry-phase polarisation, 15 runs (18 atoms): from 10 s to 19 s (both of those: 147 k-points) on 16 vCPUs, summing to 3.3 min.", "r²SCAN single point with Berry-phase polarisation (18 atoms, 98 k-points): 85 s on 4 vCPUs (Intel Xeon).", "The learned potential PET-OMat, screening of polarisation-switching paths (18 atoms, 2 paths): 17 s on 4 vCPUs (Intel Xeon).", "r²SCAN single point with Berry-phase polarisation (18 atoms, 98 k-points): 53 s on 16 vCPUs (AMD EPYC).", "Together these used 1.8 vCPU-hours."]}}